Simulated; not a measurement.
{"formula": "C20H14F4I2N4O2", "space_group": "P-1", "property": "Bader charges", "method": {"name": "r²SCAN+rVV10, with Bader's analysis of the density", "program": "our DFT code", "known_error": "In our tests on over 100 crystals, our DFT code's and VASP's mean charges of an element differed by 0.01 e in the median, and by about 0.3 e at most, in perchlorates, where our DFT code's match a calculation with all the electrons."}, "notes": ["Sites are numbered by element in the order of the structure's list, and are given only where an element's atoms differ by 0.05 e or more.", "A Bader charge is not an oxidation state: in a salt it's usually smaller, and in an alloy it also counts how the atoms share the space.", "Our own script averages the atoms' charges, and gives any maximum of the density on a bond between two like atoms of a non-metal or metalloid to those atoms.", "The values leave out spin–orbit coupling.", "The remaining notes are on the crystal's structure and ground state.", "In a crystal of molecules, the gap in r²SCAN+rVV10 was typically 35 to 45% narrower than by G₀W₀ in our tests."], "structure": {"cell": {"a": 4.989, "b": 9.965, "c": 10.913, "alpha": 78.78, "beta": 79.46, "gamma": 84.09}, "sites": [["C", "2i", 0.0563, 0.4988, 0.43], ["C", "2i", 0.0666, 0.5283, 0.7683], ["C", "2i", 0.0776, 0.3896, 0.8527], ["C", "2i", 0.0902, 0.1478, 0.0207], ["C", "2i", 0.0866, 0.9421, 0.3941], ["C", "2i", 0.1233, 0.1121, 0.5138], ["C", "2i", 0.1241, 0.6424, 0.0422], ["C", "2i", 0.2132, 0.0556, 0.4056], ["C", "2i", 0.2938, 0.2917, 0.8322], ["C", "2i", 0.2996, 0.1692, 0.9175], ["H", "2i", 0.0881, 0.0536, 0.09], ["H", "2i", 0.136, 0.4196, 0.2122], ["H", "2i", 0.2142, 0.5914, 0.7882], ["H", "2i", 0.2982, 0.5696, 0.0237], ["H", "2i", 0.3298, 0.5271, 0.5911], ["H", "2i", 0.4553, 0.3125, 0.7512], ["H", "2i", 0.4646, 0.0911, 0.9045], ["O", "2i", 0.2984, 0.5154, 0.385], ["N", "2i", 0.1187, 0.7599, 0.9592], ["N", "2i", 0.1312, 0.5238, 0.6344], ["I", "2i", 0.49, 0.8554, 0.7425], ["F", "2i", 0.1594, 0.8841, 0.2908], ["F", "2i", 0.2412, 0.2194, 0.5326]], "relaxed_in": "r²SCAN+rVV10", "starting_structure": "a measured one from the Crystallography Open Database"}, "values": {"mean_charges_e": {"C": 0.4, "H": 0.13, "O": -1.25, "N": -1.32, "I": 0.29, "F": -0.68}, "charges_of_unlike_sites_e": {"C1": 1.57, "C2": 0.39, "C3": -0.01, "C4": 0.54, "C5": 0.59, "C6": 0.6, "C7": 0.55, "C8": -0.16, "C9": -0.03, "C10": -0.02, "H1": 0.07, "H2": 0.06, "H3": 0.06, "H4": 0.04, "H5": 0.51, "H6": 0.12, "H7": 0.07}, "mean_basin_volumes_Å3": {"C": 9.5, "H": 5.9, "O": 18.1, "N": 14.6, "I": 41.7, "F": 16.1}}, "ground_state": {"method": "r²SCAN+rVV10", "program": "our DFT code", "energy_above_hull_meV_per_atom": 325, "magnetic_order": "none"}, "run_times": {"this_property": ["Our DFT code, r²SCAN+rVV10 single point with Bader charges (46 atoms, 84 k-points): 35 s on 16 vCPUs (AMD EPYC)."]}}